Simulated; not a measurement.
{"subject": "A step of wet etching: the Si–O bond of Si(OH)₃–OSi(OH)₃, attacked in water by HF₂⁻, with 2 further water molecules", "context": "The cluster is a free molecule that stands for one site of SiO₂, with no lattice to hold it. The etchant is met in buffered and dilute HF. Clusters and etchants are crossed systematically, so this needn't be a workable etch, and one step's rate isn't a film's etch rate.", "cluster_smiles": "O[Si](O)(O)[O:2][Si:1](O)(O)O", "etchant_smiles": "[F-:3].F", "numbered_atoms": "1 is the centre, 2 leaves it, and 3 or an atom like it attacks. Protons on N, O, S and halogens are free to move, so the names are of the starting forms.", "total_charge": -1, "method": {"search": "A learned potential (OrbMol-v2), with a correction for the solvent that we fitted to DFT, searched at random for the complexes, intermediates and saddles, with protons passing directly or by way of the other molecules. It kept only paths on which the named etchant breaks the named bond, though a water may bind the centre too, and which leave the cluster's other bonds whole. So an attack by another of the molecules, on another bond or on a capping group may be faster. Most of that search ran on a quicker network that we taught to copy the potential, which then refined the lowest. All structures are closed shells, so no path by way of radicals, or of the solid's own electrons and holes, was searched.", "structures_and_vibrations": "B3LYP-D4 in PySCF, in a C-PCM continuum of water with SMD's radii (but at least 2 Å for metals), then converged the lowest candidates, followed each saddle downhill to both its ends by relaxations in short steps, and gave the vibrations, by differences of its forces. Its basis is def2-SVP on H to F, and def2-TZVP on heavier atoms without the main groups' f functions, with diffuse functions on N, chalcogens and halogens. Every structure, vibration and energy here is from DFT or beyond. ", "energies": "Final energies are single points by PySCF, in the def2-TZVPD basis with density fitting, in SMD's continuum of water at 25 °C, with SMD18's radii for Br and I and at least 2 Å for each metal. Elements past Kr have def2's scalar-relativistic core potentials, and there is no other relativity, no spin–orbit coupling and no counterpoise correction. The second continuum is C-PCM, with 1.2 times the van der Waals radii (1.32 Å for H, and at least 2.4 Å for metals) and no surface tensions. The values in a vacuum are on the same structures. There most ions with two or more negative charges don't bind their last electrons, which only the basis holds in. CCSD(T) is a composite estimate of its basis limit in a vacuum, with ωB97M-V's solvation energy added: Hartree–Fock in quadruple zeta, MP2's correlation extrapolated from triple and quadruple zeta (both by PySCF), and Psi4's DLPNO-CCSD(T) less its local MP2 in triple zeta, with its normal cut-offs, but for a tight one on pairs and looser ones on triples. The bases are jun-cc-pV(n+d)Z for H, B to F and Al to Cl, cc-pwCVnZ for the d block, and aug-cc-pwCVnZ less its highest diffuse shell for the heavier p block, with core potentials from Cu on. The d block's outer cores and the heavier p block's d shells are correlated, and other cores are frozen. On 14 small reactions of ours, the local approximation was 0.014 eV (0.6% of their mean size) from canonical CCSD(T) on average, and at most 0.04 eV (3%), and bound every complex a little too weakly.", "charges_and_bond_orders": "Charges, Wiberg's bond orders (both in intrinsic atomic orbitals) and frontier levels are ωB97M-V's in SMD. Atoms are numbered by their lines in that point's own structure, and angles are in degrees.", "free_energies": "A free energy adds to each method's energy the zero-point and thermal terms of a rigid rotor and harmonic oscillator, with Grimme's free-rotor entropy for soft modes, at 1 mol/L. Each state is the lowest arrangement that was found for it, with no symmetry number or entropy of conformers, so values are for one bond. Changes of conformer and of hydrogen bonds, the moves of protons away from an intermediate's centre or within the reactants' and products' complexes, and a metal's uptake of water are all taken to be fast.", "barriers_and_rates": "The barrier is the largest rise in free energy along the path, from the separate reactants, their complex, or any intermediate that is reached before that rise's top. B3LYP-D4, with estimated thermal terms, judges which minima off the path are so reached. But where such a minimum seemed deep enough to raise the barrier, and its way in lay within about 30 kJ/mol of that top, ωB97M-V at 25 °C settles it for all methods. Every method's barrier is along the path that is lowest by ωB97M-V, which needn't be its own lowest. Rates are Eyring's, with no tunnelling or recrossing. The continuum is that of pure water at 25 °C at every temperature, which is a rough stand-in for a hot or concentrated bath, and its own entropy is counted in the energy. Bringing molecules together costs a gas's entropy here, so a barrier from the separate reactants probably grows too fast with temperature, by roughly 15 kJ/mol in 100 K, and these rates give no reliable activation energy."}, "known_errors": "These calculations missed their check against measurements, in every method. On 31 measured rates of molecules in water, ωB97M-V's barriers are 13 kJ/mol (17%) off on average, which is over a hundredfold in rate. It orders 49 of 53 clearly different pairs of molecules' rates rightly, but its differences are about as far off as the measured ones are large. Against 19 etch rates of Si, Ge and their compounds, each taken as one site's barrier, it's 27 kJ/mol (30%) off, and orders only 16 of 21 clear pairs rightly, so it doesn't predict selectivities. Its 22 activation energies are 30 kJ/mol (51%) too low on average. No molecule tested an oxidation, fluoride's attack on Si, or any bond of Si or Ge but Si–O, and nothing tested HfO₂, ZrO₂, a low-k film or any III–V compound but AlN. For Si–O bonds, ωB97M-V's barriers are 13 kJ/mol (19%) too high on average for four methylsiloxanes with H₃O⁺ and OH⁻, but 30 (30%) too low against six etch rates of silica. In our own tests, three new searches in place of the one, with an earlier and less thorough way of following them up, moved 102 barriers by 4 kJ/mol (6%) on average, 13 of them by over 10, and by at most 26. Converging and vibrating the structures again in a triple-zeta basis on every atom moved 21 smaller cases' barriers by 1.2 kJ/mol (1.4%) on average, and by at most 4. The forces leave out the grid's response. Adding it, on a finer grid, moved 34 structures' free energies by 0.3 kJ/mol on average (0.4% of a typical barrier), and by at most 3.", "separate_reactants": {"about": "The zero of every level is the cluster alone at 1 mol/L, and the etchant together with its waters at 1 mol/L, each in the continuum. The etchant's waters are arranged as in a further search, for forms with fewer hydrogen bonds, whose softer vibrations lower the free energy. ", "cluster": {"centre": "Si6", "centre's_charge": 1.98, "centre's_neighbours": [{"atoms": "Si6–O5", "group": "O(Si), which leaves", "length_ang": 1.624, "bond_order": 0.7, "charge": -1.03, "hydrogen_bonds_accepted": 0}, {"atoms": "Si6–O7", "group": "OH", "length_ang": 1.631, "bond_order": 0.75, "charge": -0.92, "hydrogen_bonds_accepted": 0, "angle_from_the_leaving_atom": 113}, {"atoms": "Si6–O8", "group": "OH", "length_ang": 1.633, "bond_order": 0.75, "charge": -0.92, "hydrogen_bonds_accepted": 0, "angle_from_the_leaving_atom": 106}, {"atoms": "Si6–O9", "group": "OH", "length_ang": 1.634, "bond_order": 0.76, "charge": -0.92, "hydrogen_bonds_accepted": 0, "angle_from_the_leaving_atom": 110}], "highest_filled_eV": -11.518, "lowest_empty_eV": 0.468}, "etchant_with_its_waters": {"molecules": "HF₂⁻ + 2 H₂O", "highest_filled_eV": -11.267, "imaginary_modes_counted_as_real_per_cm": ["16i", "4i"]}}, "mechanism": "associative: the centre takes a new group, and the bond breaks afterwards", "lowest_path_found": [{"point": "the reactants' complex", "molecules": "Si₂H₆O₇ + HF₂⁻ + 2 H₂O", "free_energy_at_25_C_kJ_per_mol": {"ωB97M-V": -1.0, "PBE0-D3(BJ)": -6.2, "r²SCAN-D4": -14.5, "LC-ωPBE-D3(BJ)": 5.9, "ωB97M-V in C-PCM": -3.8}, "energy_without_thermal_terms_by_ωB97M-V_kJ_per_mol": -83.2, "centre": "Si6", "centre's_charge": 1.95, "centre's_neighbours": [{"atoms": "Si6–O5", "group": "O(Si), which leaves", "length_ang": 1.633, "bond_order": 0.7, "charge": -1.03, "hydrogen_bonds_accepted": 0}, {"atoms": "Si6–O7", "group": "OH", "length_ang": 1.635, "bond_order": 0.75, "charge": -0.92, "hydrogen_bonds_accepted": 0, "angle_from_the_leaving_atom": 111}, {"atoms": "Si6–O8", "group": "OH", "length_ang": 1.633, "bond_order": 0.76, "charge": -0.94, "hydrogen_bonds_accepted": 0, "angle_from_the_leaving_atom": 109}, {"atoms": "Si6–O9", "group": "OH", "length_ang": 1.628, "bond_order": 0.77, "charge": -0.95, "hydrogen_bonds_accepted": 0, "angle_from_the_leaving_atom": 110}]}, {"point": "saddle 1", "what": "Between the two ends of its descents, Si6–F10 forms.", "unstable_mode_per_cm": "174i", "that_mode_mostly_changes": ["Si6–F10"], "free_energy_at_25_C_kJ_per_mol": {"ωB97M-V": 41.7, "PBE0-D3(BJ)": 44.3, "r²SCAN-D4": 32.4, "LC-ωPBE-D3(BJ)": 50.9, "ωB97M-V in C-PCM": 41.5}, "energy_without_thermal_terms_by_ωB97M-V_kJ_per_mol": -45.7, "centre": "Si6", "centre's_charge": 1.92, "centre's_neighbours": [{"atoms": "Si6–O5", "group": "O(Si), which leaves", "length_ang": 1.639, "bond_order": 0.69, "charge": -1.03, "hydrogen_bonds_accepted": 0}, {"atoms": "Si6–O7", "group": "OH", "length_ang": 1.652, "bond_order": 0.74, "charge": -0.91, "hydrogen_bonds_accepted": 0, "angle_from_the_leaving_atom": 118}, {"atoms": "Si6–O8", "group": "OH", "length_ang": 1.693, "bond_order": 0.62, "charge": -0.89, "hydrogen_bonds_accepted": 1, "angle_from_the_leaving_atom": 96}, {"atoms": "Si6–O9", "group": "OH", "length_ang": 1.653, "bond_order": 0.73, "charge": -0.92, "hydrogen_bonds_accepted": 0, "angle_from_the_leaving_atom": 118}, {"atoms": "Si6–F10", "group": "F", "length_ang": 2.181, "bond_order": 0.23, "charge": -0.67, "hydrogen_bonds_accepted": 2, "angle_from_the_leaving_atom": 85}]}, {"point": "intermediate 1", "what": "an adduct", "molecules": "Si₂H₆O₇F⁻ + HF + 2 H₂O", "free_energy_at_25_C_kJ_per_mol": {"ωB97M-V": 24.9, "PBE0-D3(BJ)": 26.4, "r²SCAN-D4": 15.0, "LC-ωPBE-D3(BJ)": 33.4, "ωB97M-V in C-PCM": 23.1}, "energy_without_thermal_terms_by_ωB97M-V_kJ_per_mol": -62.0, "centre": "Si6", "centre's_charge": 1.92, "centre's_neighbours": [{"atoms": "Si6–O5", "group": "O(Si), which leaves", "length_ang": 1.653, "bond_order": 0.66, "charge": -1.03, "hydrogen_bonds_accepted": 0}, {"atoms": "Si6–O7", "group": "OH", "length_ang": 1.81, "bond_order": 0.49, "charge": -0.82, "hydrogen_bonds_accepted": 1, "angle_from_the_leaving_atom": 89}, {"atoms": "Si6–O8", "group": "OH", "length_ang": 1.685, "bond_order": 0.68, "charge": -0.89, "hydrogen_bonds_accepted": 1, "angle_from_the_leaving_atom": 119}, {"atoms": "Si6–O9", "group": "OH", "length_ang": 1.669, "bond_order": 0.72, "charge": -0.92, "hydrogen_bonds_accepted": 0, "angle_from_the_leaving_atom": 119}, {"atoms": "Si6–F10", "group": "F", "length_ang": 1.745, "bond_order": 0.46, "charge": -0.62, "hydrogen_bonds_accepted": 1, "angle_from_the_leaving_atom": 92}], "imaginary_modes_counted_as_real_per_cm": ["10i"]}, {"point": "saddle 2", "what": "Between the two ends of its descents, Si6–O5 breaks and H20 moves from F11 to O5.", "unstable_mode_per_cm": "132i", "that_mode_mostly_changes": ["O5–H20", "F11–H20"], "free_energy_at_25_C_kJ_per_mol": {"ωB97M-V": 36.6, "PBE0-D3(BJ)": 37.1, "r²SCAN-D4": 25.1, "LC-ωPBE-D3(BJ)": 45.1, "ωB97M-V in C-PCM": 32.4}, "energy_without_thermal_terms_by_ωB97M-V_kJ_per_mol": -49.5, "centre": "Si6", "centre's_charge": 1.92, "centre's_neighbours": [{"atoms": "Si6–O5", "group": "OH(Si), which leaves", "length_ang": 1.933, "bond_order": 0.38, "charge": -0.94, "hydrogen_bonds_accepted": 0}, {"atoms": "Si6–O7", "group": "OH", "length_ang": 1.661, "bond_order": 0.72, "charge": -0.93, "hydrogen_bonds_accepted": 0, "angle_from_the_leaving_atom": 89}, {"atoms": "Si6–O8", "group": "OH", "length_ang": 1.654, "bond_order": 0.74, "charge": -0.94, "hydrogen_bonds_accepted": 0, "angle_from_the_leaving_atom": 91}, {"atoms": "Si6–O9", "group": "OH", "length_ang": 1.684, "bond_order": 0.67, "charge": -0.89, "hydrogen_bonds_accepted": 1, "angle_from_the_leaving_atom": 86}, {"atoms": "Si6–F10", "group": "F", "length_ang": 1.697, "bond_order": 0.51, "charge": -0.65, "hydrogen_bonds_accepted": 0, "angle_from_the_leaving_atom": 177}], "other_changing_bonds": [{"atoms": "O5–H20", "length_ang": 1.198, "bond_order": 0.42}, {"atoms": "F11–H20", "length_ang": 1.145, "bond_order": 0.4}]}, {"point": "the products' complex", "molecules": "SiH₄O₄ + SiH₃O₃F + F⁻ + 2 H₂O", "free_energy_at_25_C_kJ_per_mol": {"ωB97M-V": 7.2, "PBE0-D3(BJ)": 1.5, "r²SCAN-D4": -8.5, "LC-ωPBE-D3(BJ)": 16.2, "ωB97M-V in C-PCM": 3.1}, "energy_without_thermal_terms_by_ωB97M-V_kJ_per_mol": -83.8, "centre": "Si6", "centre's_charge": 1.99, "centre's_neighbours": [{"atoms": "Si6–O5", "group": "OH(Si), which leaves", "length_ang": 4.011, "bond_order": 0, "charge": -0.93, "hydrogen_bonds_accepted": 1}, {"atoms": "Si6–O7", "group": "OH", "length_ang": 1.616, "bond_order": 0.8, "charge": -0.96, "hydrogen_bonds_accepted": 0}, {"atoms": "Si6–O8", "group": "OH", "length_ang": 1.622, "bond_order": 0.78, "charge": -0.94, "hydrogen_bonds_accepted": 0}, {"atoms": "Si6–O9", "group": "OH", "length_ang": 1.633, "bond_order": 0.74, "charge": -0.92, "hydrogen_bonds_accepted": 1}, {"atoms": "Si6–F10", "group": "F", "length_ang": 1.61, "bond_order": 0.62, "charge": -0.59, "hydrogen_bonds_accepted": 0}]}], "barrier": {"at_25_C_kJ_per_mol": {"ωB97M-V": 42.7, "PBE0-D3(BJ)": 50.5, "r²SCAN-D4": 46.9, "LC-ωPBE-D3(BJ)": 50.9, "ωB97M-V in C-PCM": 45.3}, "range_over_the_methods_kJ_per_mol": 8.2, "that_range_as_percent_of_ωB97M-V's_barrier": 19, "by_ωB97M-V_it_runs": "from the reactants' complex to saddle 1", "its_parts_by_ωB97M-V_kJ_per_mol": {"energy_in_a_vacuum": 63.1, "the_continuum": -25.6, "zero_point_energy": 2.8, "thermal_enthalpy": -2.4, "minus_T_times_entropy": 4.7}, "the_same_rise_by_the_structures'_B3LYP-D4_kJ_per_mol": 55.9}, "rates": [{"celsius": 25, "barrier_by_ωB97M-V_kJ_per_mol": 42.7, "log10_of_the_rate_per_second_with_1_mol_per_L_of_etchant": {"ωB97M-V": 5.3, "PBE0-D3(BJ)": 3.9, "r²SCAN-D4": 4.6, "LC-ωPBE-D3(BJ)": 3.9, "ωB97M-V in C-PCM": 4.9}, "log10_of_the_dilute_rate_constant_from_the_separate_reactants_by_ωB97M-V_L_per_mol_s": 5.5}, {"celsius": 80, "barrier_by_ωB97M-V_kJ_per_mol": 55.3, "log10_of_the_rate_per_second_with_1_mol_per_L_of_etchant": {"ωB97M-V": 4.7, "PBE0-D3(BJ)": 4.3, "r²SCAN-D4": 5.8, "LC-ωPBE-D3(BJ)": 3.3, "ωB97M-V in C-PCM": 4.7}}], "net_reaction": {"about": "That bond's reaction with the neutral reagent, between separate molecules in the continuum with no explicit water, each at 1 mol/L but for water, which is pure. Against eight measured equilibria, ωB97M-V's net reactions are 28 kJ/mol (109%) too favourable for the four in which HF replaces a borate's OH, and 6 (47%) off on average for the rest. Against the NBS tables (Wagman et al., J. Phys. Chem. Ref. Data 11, Suppl. 2, 1982), ωB97M-V in SMD hydrates a lone HF 14 kJ/mol (43%) too weakly, and a water 4 kJ/mol (16%) too strongly, which by itself makes the side with HF too high.", "smiles": "F + O[Si](O)(O)O[Si](O)(O)O >> O[Si](O)(O)F + O[Si](O)(O)O", "free_energy_at_25_C_kJ_per_mol": {"ωB97M-V": -34.1, "PBE0-D3(BJ)": -32.7, "r²SCAN-D4": -37.0, "LC-ωPBE-D3(BJ)": -31.2, "CCSD(T)": -33.4, "ωB97M-V in C-PCM": -30.8}, "energy_without_thermal_terms_by_ωB97M-V_kJ_per_mol": -21.6}, "other_saddles_or_held_points": {"about": "These are the structures' own B3LYP-D4 energies, with no thermal terms, above the reactants' complex. None is on the paths above.", "list": [{"between": ["an adduct", "a side reaction's product"], "is_a_saddle": true, "energy_kJ_per_mol": 29.1, "changing_bonds_ang": ["Si–O 2.29"]}, {"between": ["the products' complex", "an adduct"], "is_a_saddle": true, "energy_kJ_per_mol": 53.0, "changing_bonds_ang": ["O–Si 2.19"]}, {"between": ["intermediate 1", "an adduct"], "is_a_saddle": true, "energy_kJ_per_mol": 55.0, "changing_bonds_ang": ["O–H 1.19", "F–H 1.43", "O–H 1.24", "O–H 1.04"]}, {"between": ["the reactants' complex", "an adduct"], "is_a_saddle": true, "energy_kJ_per_mol": 57.5, "changing_bonds_ang": ["Si–F 2.23", "F–H 1.10", "O–H 1.26"]}]}, "starts_in_the_search": 9856, "series": ["Si–OSi(OH)₃, with OH or F on the centre, in which what changes is the number of F groups on the centre", "Si(OH)–OSi(OH)₃, with OH or OSi(OH)₃ on the centre, in which what changes is the number of OSi(OH)₃ groups on the centre", "Si(OH)₃ bound to another Si through O, in which what changes is the group that leaves", "Si(OH)₃ bound to a glass's dopant through O, in which what changes is the group that leaves", "Si–OSi(OH)₃, with OH or CH₃ on the centre, in which what changes is the number of CH₃ groups on the centre", "M(OH)₃–OM(OH)₃, in which what changes is the element M", "M(OH)₃–OSi(OH)₃, in which what changes is the element M", "Si(OH)₃–OSi(OH)₃ with each etchant"], "structures_ang": {"the separate cluster": ["O -1.557 0.473 2.389", "Si -0.546 -0.387 1.442", "O -1.241 -1.705 0.764", "O 0.661 -0.760 2.476", "O -0.027 0.503 0.187", "Si 0.542 0.548 -1.333", "O -0.601 0.223 -2.450", "O 1.672 -0.627 -1.416", "O 1.112 2.045 -1.658", "H -2.380 0.815 2.008", "H -1.608 -2.391 1.341", "H 1.400 -1.299 2.157", "H -1.300 0.872 -2.620", "H 2.145 -0.771 -2.250", "H 1.728 2.463 -1.038"], "the reactants' complex": ["O -1.434 2.426 -1.827", "Si -0.775 1.342 -0.796", "O 0.843 1.538 -0.886", "O -1.342 1.626 0.708", "O -1.151 -0.167 -1.279", "Si -1.250 -1.775 -1.013", "O -2.309 -2.482 -2.038", "O -1.763 -2.043 0.514", "O 0.176 -2.475 -1.367", "F 1.643 -0.432 2.205", "F -0.652 -0.405 2.268", "O 2.202 -0.942 -0.487", "O 2.082 2.167 1.389", "H -2.389 2.394 -1.988", "H 1.317 1.874 -0.074", "H -1.138 0.937 1.386", "H -3.257 -2.344 -1.892", "H -1.373 -1.485 1.232", "H 0.985 -1.982 -1.059", "H 0.561 -0.434 2.248", "H 1.859 -0.077 -0.795", "H 2.097 -0.885 0.485", "H 3.027 2.357 1.285", "H 2.041 1.268 1.780"], "saddle 1": ["O 1.000 -1.633 1.630", "Si 1.429 -0.155 1.045", "O 1.603 0.898 2.274", "O 2.886 -0.196 0.307", "O 0.265 0.353 0.021", "Si -0.930 -0.187 -0.963", "O -0.582 -0.383 -2.565", "O -1.744 1.294 -1.066", "O -2.144 -1.086 -0.291", "F 0.098 -2.106 -0.829", "F -0.718 2.066 2.965", "O -1.866 2.902 1.033", "O 2.591 -2.061 -1.669", "H 0.607 -2.163 0.900", "H 0.785 1.336 2.597", "H 2.940 -0.838 -0.447", "H -0.146 -1.226 -2.757", "H -2.558 1.305 -1.590", "H -1.893 -2.016 -0.180", "H 2.618 -1.680 -2.560", "H -1.224 2.408 2.125", "H -1.834 2.282 0.244", "H 1.626 -2.150 -1.455", "H -2.808 3.034 1.229"], "intermediate 1": ["O 1.250 -1.619 1.099", "Si -0.308 -1.687 0.617", "O -1.272 -1.941 1.908", "O -0.450 -2.999 -0.364", "O -0.732 -0.344 -0.183", "Si -0.460 1.257 -0.489", "O -0.111 0.851 -2.218", "O 1.106 1.862 -0.344", "O -1.750 2.226 -0.916", "F -0.762 1.699 1.172", "F 1.261 -0.978 -2.843", "O 2.845 -0.325 -0.671", "O -1.876 0.347 3.216", "H 1.899 -1.194 0.478", "H -1.507 -1.150 2.459", "H -1.321 -3.193 -0.741", "H 0.196 1.602 -2.748", "H 1.288 2.251 0.525", "H -1.963 2.206 -1.860", "H 0.627 -0.164 -2.557", "H 2.386 0.539 -0.572", "H 2.479 -0.674 -1.511", "H -1.337 0.488 4.009", "H -1.489 0.938 2.534"], "saddle 2": ["O -0.018 0.026 3.165", "Si 0.767 -0.072 1.729", "O 1.339 1.434 1.506", "O 1.963 -1.186 1.772", "O -0.264 -0.498 0.515", "Si -0.130 -1.766 -0.938", "O -1.776 -1.674 -1.140", "O 0.870 -0.745 -1.770", "O 0.535 -2.810 0.203", "F -0.021 -2.949 -2.150", "F -2.276 0.685 0.346", "O 1.118 1.951 -1.105", "O -1.481 2.666 -1.292", "H -0.294 -0.800 3.591", "H 1.370 1.736 0.561", "H 1.698 -1.999 1.279", "H -2.252 -0.980 -0.655", "H 0.961 0.186 -1.472", "H 0.809 -3.659 -0.173", "H -1.277 0.141 0.469", "H 1.705 2.497 -1.649", "H 0.198 2.310 -1.227", "H -1.855 1.988 -0.681", "H -1.689 3.519 -0.882"], "the products' complex": ["O 1.354 0.456 3.424", "Si 0.974 0.514 1.832", "O 1.391 1.991 1.268", "O 1.868 -0.686 1.172", "O -0.624 0.229 1.610", "Si -0.024 -1.213 -2.085", "O -1.551 -0.694 -1.981", "O 1.066 -0.063 -2.431", "O 0.448 -2.044 -0.761", "F 0.023 -2.235 -3.329", "F -1.805 1.260 -0.389", "O -1.308 -2.415 1.177", "O 0.400 2.275 -1.248", "H 1.009 1.152 4.003", "H 1.122 2.211 0.341", "H 1.459 -1.206 0.443", "H -1.733 0.077 -1.353", "H 0.909 0.845 -2.057", "H -0.261 -2.318 -0.107", "H -1.117 0.676 0.849", "H -2.235 -2.483 0.904", "H -1.183 -1.473 1.444", "H 0.354 3.106 -1.745", "H -0.535 2.039 -0.984"]}, "run_times": ["search by a learned potential (OrbMol-v2) plus a model of solvation (24 atoms): 577 s on 32 vCPUs (AMD EPYC).", "convergence of saddles, with the descents to their ends, by B3LYP-D4 in C-PCM water, in PySCF, 6 runs (24 atoms): 443 to 1,121 s each on 8 vCPUs (AMD EPYC).", "relaxation of the lowest candidates by B3LYP-D4 in C-PCM water, in PySCF, 4 runs (15 to 24 atoms): 301 to 418 s each on 8 vCPUs (AMD EPYC, Intel Xeon).", "vibrations by B3LYP-D4 in C-PCM water, in PySCF, 6 runs (15 to 24 atoms): 172 to 765 s each on 16 vCPUs (AMD EPYC, Intel Xeon).", "def2-TZVPD single points in PySCF, in four functionals in SMD water, and in ωB97M-V also in C-PCM and a vacuum, 12 runs (2 to 24 atoms): 11 to 1,476 s each on 4 vCPUs (AMD EPYC, Intel Xeon).", "search by a learned potential (OrbMol-v2) plus a model of solvation, 2 runs (9 to 15 atoms): 152 to 158 s each on 16 vCPUs (AMD EPYC).", "relaxation of the lowest candidates by B3LYP-D4 in C-PCM water, in PySCF, 4 runs (2 to 9 atoms): 12 to 82 s each on 4 vCPUs (AMD EPYC).", "vibrations by B3LYP-D4 in C-PCM water, in PySCF, 4 runs (2 to 9 atoms): 7 to 95 s each on 4 vCPUs (AMD EPYC).", "search by a learned potential (OrbMol-v2) plus a model of solvation, 3 runs (2 to 9 atoms): 11 to 208 s each on 4 vCPUs (AMD EPYC)."]}